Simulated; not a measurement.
{"formula": "Ba2GaSnAs", "space_group": "P2_1/m", "property": "Seebeck coefficient against doping and temperature", "of": {"carriers": "holes"}, "method": {"name": "Boltzmann equation at a constant relaxation time, on HSE06's bands with spin–orbit coupling, as our own script fitted them to its levels and r²SCAN's", "program": "The DFT code and BoltzTraP2 26.3.1", "known_error": "In our tests on five undoped semimetals at 300 K, it had the wrong sign in two, and missed the measured coefficients by 8 to 79 μV/K, while it gave another, Fe₂VAl, a false gap of about 1 eV. In later tests with the DFT code on ScAs and WSi₂, whose bands overlap by over 1 eV, it had the right signs, and missed their small coefficients by up to 7 μV/K. In our tests on 16 doped crystals with gaps under 1 eV in r²SCAN, it missed 66 measured coefficients by 20 μV/K in the median, and nine in ten by under 70. Our checks add no k-points between the lines that a note describes, so a value can occasionally be off by several times what they show, above all where many bands cross near an edge, as in a supercell."}, "notes": ["The undoped values hang on the gap, and the coefficient above all on the assumption that electrons and holes have the same relaxation time.", "Each mass is that of one parabolic band with as many holes and the same conductivity or Seebeck coefficient. Those are of the holes alone, and count the undoped crystal's own among them.", "The values without an axis are for grains of all orientations side by side. In so low a symmetry the axes are the conductivity's principal ones, which are found anew at each doping and temperature.", "While one sign of carrier conducts, the coefficient depends on how the relaxation time changes with energy, and not on its length. The second set of values has scattering in proportion to the density of states, which in doped crystals missed measurements by more, nearly always falling short, and sometimes had the wrong sign.", "The highest power factor is sought among the dopings of 10¹⁷ to 10²¹ per cm³ that give the coefficient the carriers' own sign, and leave the Fermi level within 0.5 eV of the gap.", "Doping only moves the Fermi level in the static crystal's bands, which is crude at 10²¹ per cm³. Phonon drag and polarons are left out, and whether the crystal can be so doped or so heated isn't calculated."], "caution": "Some of these results are doubtful; see the notes after them.", "values": {"net_doping_per_cm3": [1e+18, 1e+19, 1e+20, 1e+21], "seebeck_coefficient_microvolt_per_K": {"300 K": [333, 178, 60, null], "600 K": [92, 186, 110, 26], "900 K": [51, 85, 138, 44]}, "seebeck_coefficient_with_scattering_by_density_of_states_microvolt_per_K": {"300 K": [303, 127, 20, null], "600 K": [208, 178, 51, -69], "900 K": [150, 146, 80, -51]}, "seebeck_coefficient_by_axis_microvolt_per_K": {"best conducting": {"300 K": [344, 178, 61, null], "600 K": [157, 211, 112, 22], "900 K": [101, 128, 144, 38]}, "second": {"300 K": [310, 178, 62, null], "600 K": [-88, 134, 111, 13], "900 K": [-81, -18, 131, 41]}, "third": {"300 K": [248, 170, 41, null], "600 K": [-64, 16, 78, 136], "900 K": [-94, -88, 70, 145]}}, "conductivity_over_relaxation_time_1e18_per_ohm_m_s": {"300 K": [0.14, 1.3, 10, null], "600 K": [0.97, 1.5, 9.2, 33], "900 K": [3.1, 3.3, 8.1, 30]}, "conductivity_over_relaxation_time_by_axis_1e18_per_ohm_m_s": {"best conducting": {"300 K": [0.34, 3.0, 24, null], "600 K": [2.1, 3.5, 23, 83], "900 K": [6.7, 7.4, 20, 74]}, "second": {"300 K": [0.059, 0.52, 4.3, null], "600 K": [0.53, 0.67, 3.9, 12], "900 K": [1.7, 1.7, 3.5, 12]}, "third": {"300 K": [0.025, 0.21, 1.4, null], "600 K": [0.26, 0.29, 1.2, 4.7], "900 K": [0.85, 0.83, 1.1, 4.6]}}, "undoped_seebeck_coefficient_microvolt_per_K": {"300 K": 130, "600 K": 72, "900 K": 46}, "undoped_seebeck_coefficient_with_scattering_by_density_of_states_microvolt_per_K": {"300 K": 380, "600 K": 209, "900 K": 150}, "undoped_seebeck_coefficient_by_axis_microvolt_per_K": {"best conducting": {"300 K": 248, "600 K": 142, "900 K": 98}, "second": {"300 K": -204, "600 K": -122, "900 K": -88}, "third": {"300 K": -27, "600 K": -71, "900 K": -94}}, "undoped_conductivity_over_relaxation_time_1e18_per_ohm_m_s": {"300 K": 0.045, "600 K": 0.94, "900 K": 3.1}, "undoped_conductivity_over_relaxation_time_by_axis_1e18_per_ohm_m_s": {"best conducting": {"300 K": 0.095, "600 K": 2.0, "900 K": 6.7}, "second": {"300 K": 0.028, "600 K": 0.54, "900 K": 1.7}, "third": {"300 K": 0.013, "600 K": 0.26, "900 K": 0.85}}, "undoped_carriers_of_each_sign_per_cm3": {"300 K": 2.4e+17, "600 K": 5.9e+18, "900 K": 2.3e+19}, "fermi_level_below_the_valence_band_top_eV": {"300 K": [-0.04, 0.03, 0.18, null], "600 K": [-0.05, -0.01, 0.16, 0.48], "900 K": [-0.03, -0.01, 0.12, 0.43]}, "conductivity_mass_in_electron_masses": {"300 K": [0.22, 0.22, 0.28, null], "600 K": [0.25, 0.26, 0.31, 0.85], "900 K": [0.32, 0.32, 0.36, 0.94]}, "seebeck_mass_in_electron_masses": {"300 K": [0.36, 0.37, 0.44, null], "600 K": [0.4, 0.4, 0.44, 0.44], "900 K": [0.44, 0.44, 0.46, 0.49]}, "highest_power_factor_over_relaxation_time_1e10_W_per_m_K2_s": {"300 K": 4.2, "600 K": 11, "900 K": 16}, "doping_at_that_power_factor_per_cm3": {"300 K": 2e+19, "600 K": 7e+19, "900 K": 1e+20}, "seebeck_coefficient_at_that_power_factor_microvolt_per_K": {"300 K": 127, "600 K": 129, "900 K": 124}, "gap_of_these_bands_eV": 0.22}, "structure": {"cell": {"a": 7.931, "b": 4.608, "c": 10.139, "beta": 107.24}, "sites": [["Ba", "2e", 0.1972, 0.25, 0.4019], ["Ba", "2e", 0.238, 0.25, 0.9672], ["Ga", "2e", 0.516, 0.25, 0.7381], ["Sn", "2e", 0.6724, 0.25, 0.3004], ["As", "2e", 0.8292, 0.25, 0.8263]], "relaxed_in": "r²SCAN+rVV10", "starting_structure": "a calculated one from the Alexandria database"}, "ground_state": {"method": "r²SCAN+rVV10", "program": "dft", "energy_above_hull_meV_per_atom": 38, "magnetic_order": "none"}, "notes_on_the_results": {"notes": ["The bands are r²SCAN's, corrected by a fit to HSE06's own levels at 36 k-points. Near the edges the fit misses a point that is left out of it by about 3 meV, on average.", "The bands have a gap of 0.22 eV, against a gap of 0.04 eV in r²SCAN with spin–orbit coupling. HSE06 was made self-consistent on a thin k-mesh, which can widen a narrow gap by about 0.05 eV.", "Within 0.3 eV of their top, the valence bands have maxima at Γ (one valley).", "The sums count the calculated bands' states within 1.2 eV of the band edges, with BoltzTraP2's limit on the Fermi function's argument (fd._FD_XMAX) set to 60. For the second set, our script finds the mean squared velocity at each energy in bins of 0.005 meV, on up to eight randomly shifted k-meshes.", "BoltzTraP2 interpolated the bands from 1,175 k-points that symmetry leaves distinct, and misses further points near the edges by about 1 meV. The crystal's lattice planes lie up to 9.7 Å apart, so each k-point near a band edge was put on a line of 12 across the zone, at right angles to those planes. As a check, the sums were repeated with lines of half as many, and with a Fourier series that is smoother from one line to the next, and on a coarser mesh of the interpolated bands, each time with other random shifts. That changes the given tables of Seebeck coefficients and conductivities by 2% or less, with a coefficient's size taken as at least 86 μV/K and at most 500.", "If the real crystal has a gap, even HSE06 may leave it too narrow or closed, since the structure was relaxed without one, which can move the bonds that set it.", "The undoped crystal's own electrons and holes change the coefficient by 10 μV/K or more up to 10¹⁸ per cm³ at 300 K, up to 10¹⁹ at 600 K and up to 10²⁰ at 900 K, and the second set's often at heavier doping and lower temperature too. Those values hang on the gap, and on giving electrons and holes the same relaxation time.", "A null Seebeck coefficient at one doping is where the Fermi level would lie over 0.5 eV beyond the gap, which wasn't calculated.", "The remaining notes are on the crystal's structure and ground state.", "The ground state's bands, in r²SCAN+rVV10, touch or overlap only slightly, and that functional can close a real gap."]}, "run_times": {"this_property": ["r²SCAN single point (10 atoms, 32 k-points): 11 s on 4 vCPUs (Intel Xeon).", "r²SCAN single point (10 atoms, 270 k-points): 15 s on 16 vCPUs (Intel Xeon).", "r²SCAN single point with band energies, 2 runs (10 atoms, 120 k-points): 10 s (bands at 20 k-points) and 14 s (bands at 209 k-points) on 16 vCPUs.", "r²SCAN single point with band energies (10 atoms, 120 k-points, bands at 15 k-points): 35 s on 4 vCPUs (Intel Xeon).", "r²SCAN+SOC single point with band energies, 10 runs (10 atoms, 144 k-points): from 13 s (bands at 6 k-points) to 77 s (bands at 87 k-points) on 16 vCPUs, summing to 6.8 min.", "Gaussian-process model of a hybrid's correction to the bands, 3 runs: 2 s each on 4 vCPUs (AMD EPYC), summing to 6 s.", "HSE06+SOC single point with band energies, 2 runs (10 atoms, 12 k-points, light settings): 1.9 min (bands at 12 k-points) and 2.7 min (bands at 18 k-points) on 16 vCPUs (Intel Xeon).", "r²SCAN+SOC single point with band energies, 6 runs (10 atoms, 144 k-points): from 59 s to 3.9 min (both of those: bands at 117 k-points) on 16 vCPUs (Intel Xeon), summing to 14 min.", "BoltzTraP2, band interpolation and Boltzmann transport, 4 runs (10 atoms, 9 bands): from 40 s to 93 s (both of those: 1,175 irreducible k-points) on 4 vCPUs (AMD EPYC), summing to 4.9 min.", "BoltzTraP2, band interpolation and search for valleys (10 atoms, 9 bands, 477 irreducible k-points): 22 s on 4 vCPUs (AMD EPYC).", "Together these used 7.3 vCPU-hours."]}}